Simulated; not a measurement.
{"formula": "NbPd2Ge3", "space_group": "Pmc2_1", "property": "orbital make-up of the electronic states", "method": {"name": "r²SCAN, with Löwdin's projections of the states", "program": "our DFT code", "known_error": "In our tests on 61 crystals, our DFT code and VASP agreed within 0.05 eV on a centre and 1 point on a share nine times in ten, but another choice of orbitals often changes a share by 10 to 60% of itself, and typically moves a centre by 0.1 eV, or by 0.3 for an early metal's d and 0.7 for a metal's p."}, "notes": ["Our DFT code projects the states on free atoms' orbitals, made orthogonal by Löwdin's method, and our own script averages over energy, so counts and shares are approximate.", "A shell's centre is the mean energy of the middle 80% of its filled states, over all its element's atoms, and its marks are the means around their 10% and 90% points. Its count includes its share of the bonds, so a formally empty shell has one too.", "Energies are from the Fermi level, and states are counted down to −12 eV, or −17 for Nb 4d, Ge 4s and Ge 4p. A shell may have gaps between its marks, so its centre is a mean and needn't be a level. Weight in a distant band can pull a mark far out, and the centre too.", "Densities of states are of both spins, and are converged to about 5%, except beside narrow peaks and in dips. Those at the Fermi level are averaged over about 0.1 eV, so beside a steep edge they take in its tail.", "The rest of the states lies in shells that aren't named, such as most elements' outer s, or in no orbital, as between the atoms. Most metals' empty p shells aren't projected on, so their neighbours' counts and shares take in part of that weight."], "values": {"filled_shells": {"Nb 4d": {"electrons_per_atom": 4.5, "centre_eV": -2.25, "lower_mark_eV": -6.7, "upper_mark_eV": -0.4}, "Pd 4d": {"electrons_per_atom": 9.2, "centre_eV": -3.58, "lower_mark_eV": -5.4, "upper_mark_eV": -1.9}, "Ge 4s": {"electrons_per_atom": 1.4, "centre_eV": -8.7, "lower_mark_eV": -10.7, "upper_mark_eV": -3.3}, "Ge 4p": {"electrons_per_atom": 2.6, "centre_eV": -3.29, "lower_mark_eV": -6.7, "upper_mark_eV": -0.7}}, "states_at_the_fermi_level_per_eV_per_atom": 0.36, "mean_states_per_eV_per_atom_in_ranges_from_the_fermi_level": {"−1.5 to 0 eV": 0.6, "−0.3 to 0 eV": 0.4, "0 to 0.3 eV": 0.32, "0 to 1.5 eV": 0.29}, "shares_at_the_fermi_level_percent": {"Nb 4d": 40, "Ge 4p": 35, "Pd 4d": 16, "Ge 4s": 4, "the rest": 6}, "states_at_the_fermi_level_per_eV_per_atom_of_its_element": {"Nb 4d": 0.86, "Pd 4d": 0.17, "Ge 4s": 0.028, "Ge 4p": 0.25}}, "structure": {"cell": {"a": 3.64, "b": 9.511, "c": 5.687}, "sites": [["Nb", "2a", 0, 0.1059, 0], ["Pd", "2a", 0, 0.2145, 0.4967], ["Pd", "2b", 0.5, 0.4619, 0.5154], ["Ge", "2a", 0, 0.3828, 0.8346], ["Ge", "2b", 0.5, 0.062, 0.677], ["Ge", "2b", 0.5, 0.2815, 0.1945]], "relaxed_in": "r²SCAN", "starting_structure": "a calculated one from the Alexandria database"}, "ground_state": {"method": "r²SCAN", "program": "our DFT code", "energy_above_hull_meV_per_atom": 26, "magnetic_order": "none"}, "notes_on_the_results": {"notes": ["Within 1.5 eV of the Fermi level the density of states, per eV and atom and averaged over about 0.1 eV, is highest (0.89) at −1.30 eV. Within 1.5 eV of the Fermi level it is lowest (0.24) at +1.45 eV."]}, "run_times": {"this_property": ["Our DFT code, r²SCAN single point with density of states (12 atoms, 240 k-points, 1,512-point k-mesh for the density of states): 2.1 min on 16 vCPUs (Intel Xeon)."]}}